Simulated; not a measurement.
{"formula": "C15H5NO9Ru3S", "space_group": "P-1", "property": "Bader charges", "method": {"name": "r²SCAN+rVV10, with Bader's analysis of the density", "program": "our DFT code", "known_error": "In our tests on over 100 crystals, our DFT code's and VASP's mean charges of an element differed by 0.01 e in the median, and by about 0.3 e at most, in perchlorates, where our DFT code's match a calculation with all the electrons."}, "notes": ["Sites are numbered by element in the order of the structure's list, and are given only where an element's atoms differ by 0.05 e or more.", "A Bader charge is not an oxidation state: in a salt it's usually smaller, and in an alloy it also counts how the atoms share the space.", "Our own script averages the atoms' charges, and gives any maximum of the density on a bond between two like atoms of a non-metal or metalloid to those atoms.", "The remaining notes are on the crystal's structure and ground state.", "In a crystal of molecules, the gap in r²SCAN+rVV10 was typically 35 to 45% narrower than by G₀W₀ in our tests."], "values": {"mean_charges_e": {"N": -1.17, "H": 0.05, "Ru": 0.89, "C": 0.63, "O": -1.18, "S": -0.59}, "charges_of_unlike_sites_e": {"Ru1": 0.97, "Ru2": 0.92, "Ru3": 0.78, "C1": 1.02, "C2": 1.06, "C3": -0.03, "C4": -0.03, "C5": 1.03, "C6": 1.05, "C7": -0.03, "C8": 0.36, "C9": -0.02, "C10": -0.03, "C11": 1.03, "C12": 1.02, "C13": 0.97, "C14": 1.03, "C15": 1.03}, "mean_basin_volumes_Å3": {"N": 10.4, "H": 6.7, "Ru": 14.5, "C": 10.7, "O": 19.9, "S": 27.7}}, "structure": {"cell": {"a": 9.455, "b": 9.973, "c": 10.382, "alpha": 93.06, "beta": 93.12, "gamma": 98.92}, "sites": [["N", "2i", 0.2255, 0.2409, 0.3059], ["H", "2i", 0.0256, 0.6039, 0.3703], ["H", "2i", 0.0167, 0.3564, 0.4002], ["H", "2i", 0.1434, 0.3344, 0.8005], ["H", "2i", 0.3574, 0.2371, 0.7375], ["H", "2i", 0.4, 0.1987, 0.5077], ["Ru", "2i", 0.1386, 0.0452, 0.2324], ["Ru", "2i", 0.2392, 0.3807, 0.1636], ["Ru", "2i", 0.4071, 0.1888, 0.2117], ["C", "2i", 0.0508, 0.4188, 0.1424], ["C", "2i", 0.0581, 0.9412, 0.7788], ["C", "2i", 0.0688, 0.3537, 0.6039], ["C", "2i", 0.0928, 0.3327, 0.4744], ["C", "2i", 0.1153, 0.8658, 0.1493], ["C", "2i", 0.138, 0.9685, 0.3974], ["C", "2i", 0.1626, 0.3183, 0.6996], ["C", "2i", 0.2113, 0.2743, 0.438], ["C", "2i", 0.2824, 0.2638, 0.6641], ["C", "2i", 0.3072, 0.2425, 0.5346], ["C", "2i", 0.3112, 0.4725, 0.0183], ["C", "2i", 0.3086, 0.5377, 0.2762], ["C", "2i", 0.447, 0.0333, 0.2956], ["C", "2i", 0.4588, 0.6775, 0.6893], ["C", "2i", 0.4668, 0.8316, 0.9212], ["O", "2i", 0.0654, 0.5622, 0.8704], ["O", "2i", 0.1056, 0.7577, 0.1035], ["O", "2i", 0.1419, 0.9236, 0.4961], ["O", "2i", 0.1753, 0.9253, 0.7874], ["O", "2i", 0.3476, 0.6346, 0.3403], ["O", "2i", 0.3596, 0.5209, 0.9301], ["O", "2i", 0.3793, 0.5977, 0.6285], ["O", "2i", 0.3973, 0.8436, 0.0068], ["O", "2i", 0.4823, 0.9448, 0.3488], ["S", "2i", 0.2112, 0.1636, 0.0477]], "relaxed_in": "r²SCAN+rVV10", "starting_structure": "a measured one from the Crystallography Open Database"}, "ground_state": {"method": "r²SCAN+rVV10", "program": "our DFT code", "energy_above_hull_meV_per_atom": 247, "magnetic_order": "none"}, "notes_on_the_results": {"notes": ["The basins leave out 6% of the cell, where the density is under 0.001 electrons per bohr³."]}, "run_times": {"this_property": ["Our DFT code, r²SCAN+rVV10 single point with Bader charges (68 atoms, 48 k-points): 2.3 min on 16 vCPUs (Intel Xeon)."]}}